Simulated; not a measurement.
{"material": "amorphous SiO₂/largely crystalline HfO₂ with an oxide layer of 75% Ti and 25% Sr", "family": "dipole layers between amorphous silica and largely crystalline hafnia", "design": {"dopant": "Ti", "codopant": "Sr", "share": 25}, "added_cations_1e14_per_cm2": {"Sr": 1.81, "Ti": 5.44}, "method": "Learned potentials made this structure. NEP89 quenched the two films, and PET-MAD relaxed them, and then, with every mass set to 25 u, melted the middle of the stack at 5000 K, held it at 3200 K for 4.5 ps, cooled it to 1400 K in 9 ps and then to 100 K, and relaxed it. r²SCAN at 500 eV (PAW, Γ point, dipole correction) then relaxed it for up to 12 steps, towards 0.12 eV/Å. Atoms tagged 0 stayed where the potentials put them, and those tagged 2 moved as one body. The undoped stacks' and crystalline oxides' values were calculated beforehand in the DFT code, with the same PAW files. A threshold shift is the vacuum step of a blank, which is the same stack with a layer of HfO₂, less this stack's.", "check_against_measurements": "This method missed its check: for six elements, differences between mean shifts were 0.32 V off, where 0.25 was allowed and predicting no change gives 0.44. That supports a large change's direction, and not its size. The other quantities are unchecked. Measured with Sr alone, in other stacks: the most negative of five caps of unknown dose (Kirsch et al., Applied Physics Letters, 2008), whose shifts were 0.25 to 0.6 V in size (Sivasubramani et al., VLSI Symposium 2007). Measured with Ti alone, in other stacks: about +0.25 V for 1 nm of its oxide (Maeng et al., Applied Physics Letters 96, 082905, 2010).", "limits": "There is no silicon channel, gate metal or fixed charge, and the layer was put at the interface by hand. The potentials have no explicit long-range electrostatics. PET-MAD's energies favour large dipoles more than r²SCAN's do, so it probably exaggerates differences between layers. The slab's free faces can set its gap. The melt's height is fixed by an assumed volume for each oxide, which the added thickness mostly repeats.", "note": "This is one small glass. Its step scatters from glass to glass by 0.6 to 1.2 V, depending on the layer, so only the mean of many is a prediction. A state's shares are as the DFT code divides it among the atoms, and another division would give other shares.", "zero_of_the_shifts": "The blank only adds HfO₂ to HfO₂, which should shift nothing, yet its vacuum step lies 0.26 ± 0.05 V from that of the stack with no layer, for an unknown cause. So the zero of these shifts is unsure by about that much, and those from the blank were mostly more negative than the measured ones.", "threshold_shift_of_all_cells_V": {"mean": -0.443, "standard_error": 0.079, "cells": 128, "mean_from_the_stack_with_no_layer": -0.178}, "r2SCAN": {"vacuum_step_hafnia_less_silica_eV": -0.257, "slab_gap_eV": 3.316, "highest_filled_state_shares": {"Si": 0.0, "O": 0.95, "Hf": 0.04, "Ti": 0.0, "Sr": 0.0}, "lowest_empty_state_shares": {"Si": 0.0, "O": 0.24, "Hf": 0.03, "Ti": 0.73, "Sr": 0.0}, "threshold_shift_V": -0.704, "largest_force_left_eV_per_angstrom": 0.086, "dopants": {"Sr": {"effective_coordination_number": 5.88, "oxygen_bond_angstrom": 2.612, "share_of_its_oxygens_on_Si": 0.58, "share_of_its_oxygens_on_Hf": 0.17}, "Ti": {"effective_coordination_number": 4.35, "oxygen_bond_angstrom": 1.866, "share_of_its_oxygens_on_Si": 0.38, "share_of_its_oxygens_on_Hf": 0.33}}, "Si_O_Si_bridges": 42, "oxygens_on_one_Si": 12, "O_O_bonds": 0}, "structure_from_the_learned_potentials": {"cell_angstrom": [10.5, 10.5, 29.0], "elements": "Si O Si O O Si Si O Si O O O O Si O Si O O O O Si O Si O O Si Si Si O O O O Si O O Si O O O Si O O O Si O Si O O O O O O O Si Si O O O O O O O Si Si Si O Si O O Si O O Hf Hf Hf Hf Hf O O O Hf Hf O Hf Hf O O O O O O Hf O O O O O O Hf Hf O Hf O O O O O O Hf O O O Hf O Hf O Hf Hf O O O O O Hf O Hf O O O O O Hf Hf O Hf Hf O O O O O O O O Ti Ti O O Ti O Ti O Sr O O O O O Sr O O Ti O O Ti O", "tags": "1111001010010000000001011110000101010010101000101011001100011111111100112221222221112211211212121111121211121212221211212212121212211221211121221111111111111111111111", "positions_angstrom": [[7.409, 4.849, 9.1], [3.031, 6.138, 13.02], [1.07, 1.873, 11.409], [2.632, 1.972, 11.894], [0.617, 8.298, 5.782], [5.634, 7.336, 8.462], [6.198, 4.301, 11.855], [6.863, 6.361, 8.912], [7.925, 3.667, 14.371], [8.092, 10.269, 7.858], [0.619, 5.64, 5.918], [4.819, 7.714, 9.753], [3.835, 1.949, 5.292], [0.667, 4.243, 6.748], [4.625, 6.351, 7.636], [8.202, 0.136, 6.264], [4.425, 3.103, 7.533], [7.179, 9.641, 5.452], [0.771, 4.534, 8.346], [8.822, 2.155, 8.492], [4.677, 1.736, 8.372], [6.534, 4.173, 10.274], [8.435, 2.931, 7.125], [2.912, 9.624, 9.642], [4.642, 3.709, 11.854], [2.612, 7.419, 12.153], [4.17, 2.224, 11.402], [1.352, 7.004, 6.378], [7.817, 1.752, 6.141], [5.42, 7.312, 5.29], [9.778, 3.491, 6.426], [0.504, 8.599, 10.023], [3.579, 0.453, 5.935], [7.219, 9.971, 12.714], [2.006, 3.444, 6.315], [4.187, 8.986, 10.489], [9.753, 10.49, 5.783], [1.272, 7.04, 8.011], [3.757, 8.607, 12.006], [5.799, 8.831, 5.856], [5.483, 9.932, 10.492], [2.869, 7.014, 5.829], [4.865, 1.18, 15.785], [7.788, 0.97, 8.907], [6.238, 1.427, 8.696], [0.658, 9.84, 6.28], [8.908, 4.605, 9.621], [2.009, 0.063, 5.725], [0.249, 5.986, 10.351], [0.725, 9.852, 7.889], [7.818, 0.586, 10.491], [5.446, 1.372, 11.988], [3.978, 0.544, 7.513], [3.627, 3.347, 6.137], [4.611, 5.778, 16.53], [0.868, 0.694, 10.244], [5.976, 8.555, 7.449], [4.214, 4.76, 5.538], [7.401, 4.099, 7.648], [1.308, 8.05, 12.842], [10.253, 8.131, 16.45], [3.989, 1.976, 9.806], [10.494, 4.49, 9.786], [1.144, 7.112, 9.644], [6.503, 0.202, 11.5], [5.904, 5.755, 12.496], [1.326, 9.896, 9.4], [3.206, 4.97, 16.515], [4.566, 9.791, 5.374], [4.319, 6.324, 6.034], [0.533, 3.274, 10.723], [2.473, 7.024, 10.551], [6.802, 4.53, 22.178], [9.39, 2.776, 23.277], [4.139, 9.779, 23.269], [2.45, 4.378, 18.252], [9.392, 9.776, 23.274], [8.243, 1.03, 23.702], [5.393, 6.277, 21.694], [2.672, 6.278, 21.889], [1.556, 4.53, 22.18], [5.212, 6.399, 19.596], [3.744, 2.67, 17.905], [10.296, 2.845, 19.596], [9.389, 6.275, 23.276], [5.434, 4.532, 23.653], [1.22, 4.499, 20.057], [1.209, 2.765, 18.145], [0.183, 8.031, 23.643], [3.951, 8.024, 19.791], [6.916, 6.385, 18.51], [1.556, 8.03, 22.173], [4.357, 6.897, 17.712], [8.242, 4.53, 23.704], [3.96, 1.067, 19.853], [0.182, 4.525, 23.65], [1.495, 6.241, 18.203], [1.3, 0.953, 20.014], [2.55, 8.085, 18.089], [2.527, 1.047, 18.364], [6.382, 2.55, 17.968], [6.805, 8.024, 22.174], [4.666, 3.864, 14.583], [2.669, 2.781, 21.893], [9.437, 3.065, 14.394], [6.509, 1.055, 20.062], [9.211, 5.818, 17.529], [0.144, 2.772, 21.694], [5.082, 2.8, 19.543], [7.924, 6.275, 21.883], [6.49, 8.213, 20.031], [5.39, 2.787, 21.693], [6.806, 1.029, 22.175], [2.669, 9.78, 21.881], [10.413, 9.759, 19.608], [5.432, 1.031, 23.641], [7.784, 1.077, 18.489], [5.053, 9.781, 19.572], [8.243, 8.022, 23.702], [8.879, 2.756, 18.057], [7.918, 2.781, 21.888], [2.992, 8.033, 23.7], [6.485, 9.887, 18.022], [4.14, 2.781, 23.279], [1.266, 8.129, 19.948], [1.553, 1.029, 22.175], [9.244, 1.026, 19.915], [2.992, 1.028, 23.7], [3.996, 4.664, 19.554], [0.141, 9.78, 21.689], [5.433, 8.03, 23.646], [7.7, 8.208, 18.218], [7.635, 4.462, 18.22], [2.992, 4.532, 23.71], [4.141, 6.28, 23.279], [10.439, 6.234, 19.497], [5.392, 9.775, 21.686], [3.65, 9.853, 18.025], [9.268, 7.962, 19.51], [6.513, 4.365, 19.975], [0.148, 6.274, 21.696], [4.942, 6.542, 15.138], [0.183, 1.024, 23.648], [7.915, 9.776, 21.892], [10.282, 9.961, 16.394], [10.205, 1.43, 14.58], [7.018, 2.661, 15.266], [1.125, 9.891, 17.936], [4.565, 5.437, 13.74], [0.823, 1.13, 15.919], [8.944, 6.538, 15.834], [2.301, 7.996, 16.037], [6.545, 10.072, 15.102], [10.279, 6.524, 14.579], [7.671, 7.876, 16.199], [7.958, 5.138, 15.072], [5.778, 4.736, 17.008], [0.194, 1.312, 12.65], [9.772, 9.483, 12.197], [8.878, 0.492, 15.483], [0.182, 9.602, 14.513], [5.325, 2.797, 16.03], [9.193, 4.608, 19.735], [9.034, 9.974, 17.939], [0.963, 7.904, 14.827], [7.341, 3.638, 12.809]]}, "structure_after_r2SCAN": {"cell_angstrom": [10.5, 10.5, 29.0], "elements": "Si O Si O O Si Si O Si O O O O Si O Si O O O O Si O Si O O Si Si Si O O O O Si O O Si O O O Si O O O Si O Si O O O O O O O Si Si O O O O O O O Si Si Si O Si O O Si O O Hf Hf Hf Hf Hf O O O Hf Hf O Hf Hf O O O O O O Hf O O O O O O Hf Hf O Hf O O O O O O Hf O O O Hf O Hf O Hf Hf O O O O O Hf O Hf O O O O O Hf Hf O Hf Hf O O O O O O O O Ti Ti O O Ti O Ti O Sr O O O O O Sr O O Ti O O Ti O", "tags": "1111001010010000000001011110000101010010101000101011001100011111111100112221222221112211211212121111121211121212221211212212121212211221211121221111111111111111111111", "positions_angstrom": [[7.392, 4.844, 9.101], [2.742, 6.214, 12.892], [1.011, 1.951, 11.366], [2.562, 1.958, 11.878], [0.617, 8.298, 5.782], [5.634, 7.336, 8.462], [6.003, 4.443, 11.779], [6.863, 6.361, 8.912], [7.56, 3.975, 14.445], [8.092, 10.269, 7.858], [0.619, 5.64, 5.918], [4.793, 7.745, 9.731], [3.835, 1.949, 5.292], [0.667, 4.243, 6.748], [4.625, 6.351, 7.636], [8.202, 0.136, 6.264], [4.425, 3.103, 7.533], [7.179, 9.641, 5.452], [0.771, 4.534, 8.346], [8.822, 2.155, 8.492], [4.677, 1.736, 8.372], [6.496, 4.174, 10.253], [8.435, 2.931, 7.125], [2.837, 9.669, 9.637], [4.508, 3.756, 11.726], [2.435, 7.567, 12.101], [4.086, 2.248, 11.369], [1.352, 7.004, 6.378], [7.817, 1.752, 6.141], [5.42, 7.312, 5.29], [9.778, 3.491, 6.426], [0.383, 8.654, 9.992], [3.579, 0.453, 5.935], [7.056, 9.994, 12.676], [2.006, 3.444, 6.315], [4.107, 8.998, 10.456], [9.753, 10.49, 5.783], [1.272, 7.04, 8.011], [3.68, 8.654, 11.988], [5.799, 8.831, 5.856], [5.377, 9.99, 10.436], [2.869, 7.014, 5.829], [4.304, 1.654, 15.554], [7.788, 0.97, 8.907], [6.238, 1.427, 8.696], [0.658, 9.84, 6.28], [8.891, 4.599, 9.615], [2.009, 0.063, 5.725], [0.194, 6.046, 10.322], [0.725, 9.852, 7.889], [7.768, 0.575, 10.489], [5.362, 1.406, 11.995], [3.978, 0.544, 7.513], [3.627, 3.347, 6.137], [4.033, 6.342, 16.275], [0.784, 0.745, 10.239], [5.976, 8.555, 7.449], [4.214, 4.76, 5.538], [7.401, 4.099, 7.648], [1.146, 8.263, 12.737], [9.817, 8.543, 16.258], [3.946, 1.951, 9.783], [10.48, 4.547, 9.766], [1.059, 7.189, 9.616], [6.393, 0.23, 11.449], [5.668, 5.956, 12.228], [1.254, 9.935, 9.416], [2.61, 5.586, 16.152], [4.566, 9.791, 5.374], [4.319, 6.324, 6.034], [0.57, 3.362, 10.682], [2.396, 7.164, 10.497], [6.136, 5.15, 21.862], [8.724, 3.397, 22.961], [3.473, 10.399, 22.954], [1.852, 4.994, 17.912], [8.726, 10.397, 22.958], [7.577, 1.65, 23.386], [4.727, 6.898, 21.378], [2.006, 6.899, 21.573], [0.89, 5.15, 21.865], [4.663, 6.962, 19.282], [3.174, 3.263, 17.505], [9.698, 3.456, 19.282], [8.723, 6.896, 22.96], [4.768, 5.153, 23.337], [0.58, 5.099, 19.734], [0.617, 3.401, 17.821], [-0.483, 8.652, 23.327], [3.36, 8.62, 19.52], [6.367, 6.994, 18.174], [0.89, 8.65, 21.857], [3.796, 7.466, 17.448], [7.576, 5.15, 23.389], [3.318, 1.702, 19.487], [-0.484, 5.145, 23.335], [0.934, 6.837, 17.94], [0.662, 1.57, 19.64], [2.002, 8.654, 17.92], [1.892, 1.642, 17.949], [5.794, 3.124, 17.735], [6.139, 8.645, 21.859], [4.389, 4.28, 14.396], [2.003, 3.402, 21.577], [9.134, 3.533, 14.422], [5.872, 1.635, 19.753], [8.712, 6.432, 17.319], [-0.522, 3.392, 21.379], [4.44, 3.417, 19.242], [7.258, 6.896, 21.567], [5.872, 8.813, 19.697], [4.724, 3.408, 21.378], [6.14, 1.65, 21.859], [2.003, 10.4, 21.566], [9.804, 10.369, 19.312], [4.766, 1.651, 23.326], [7.203, 1.67, 18.206], [4.444, 10.414, 19.252], [7.577, 8.643, 23.386], [8.293, 3.35, 17.756], [7.252, 3.402, 21.572], [2.326, 8.654, 23.384], [5.928, 10.493, 17.703], [3.474, 3.401, 22.963], [0.638, 8.713, 19.683], [0.887, 1.65, 21.859], [8.614, 1.611, 19.624], [2.326, 1.648, 23.385], [3.354, 5.249, 19.241], [-0.525, 10.401, 21.373], [4.767, 8.65, 23.33], [7.122, 8.815, 17.93], [7.07, 5.077, 17.895], [2.326, 5.153, 23.394], [3.475, 6.9, 22.963], [9.824, 6.828, 19.189], [4.726, 10.396, 21.37], [3.066, 10.444, 17.722], [8.656, 8.593, 19.219], [5.87, 5.018, 19.659], [-0.518, 6.895, 21.38], [4.562, 7.038, 14.905], [-0.483, 1.645, 23.333], [7.249, 10.397, 21.577], [9.883, 10.354, 16.132], [9.983, 1.939, 14.416], [6.626, 2.918, 15.263], [0.579, 10.36, 17.69], [4.383, 5.825, 13.564], [0.522, 1.566, 15.836], [8.418, 7.095, 15.59], [1.902, 8.439, 15.847], [6.144, 10.694, 14.871], [9.586, 7.168, 14.207], [7.196, 8.452, 15.896], [7.465, 5.437, 15.176], [5.131, 5.273, 16.84], [0.019, 1.584, 12.574], [9.498, 9.626, 12.186], [8.644, 0.884, 14.991], [0.069, 9.968, 14.355], [4.797, 3.225, 15.922], [8.555, 5.2, 19.456], [8.494, 10.591, 17.558], [0.612, 8.264, 14.658], [7.078, 3.893, 12.859]]}, "run_times": ["melt and quench of 2 cells with the learned potential PET-MAD, 64 runs (166 atoms): 2,059 to 6,243 s each on 4 vCPUs (AMD EPYC, Intel Xeon).", "r²SCAN relaxation, 128 runs (166 atoms): 95 to 902 s each on 16 vCPUs (AMD EPYC, Intel Xeon).", "HSE06 single point, 4 runs (166 atoms): 474 to 616 s each on 16 vCPUs (AMD EPYC)."]}